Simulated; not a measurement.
{"fragment": "CH3CH2CH", "formula": "C3H6", "face": "Ru(10-11)", "about": "Part of a network of reactions for the thermal atomic layer deposition of Ru on itself. The slab was cut from the crystal at rev-vdW-DF2's lattice (a = 2.711, c = 4.276 Å), and is 6.5 Å thick, with its lowest 50% of atoms held. In rev-vdW-DF2 its surface energy is 10% above that of the lowest face that was tried, (0001). In rev-vdW-DF2's tests of this slab with Cl, CO and an adatom, a finer k-mesh than the energies' moved an energy of adsorption by up to 0.02 eV (1.0%), a wider cell (where the site was the same) by 0.008 eV (0.4%), and more held layers by 0.09 eV (4.8%), where the percentages are of those energies' mean size.", "method": "Plane-wave PAW DFT. rev-vdW-DF2 made the structures and vibrations, from starts that learned potentials proposed, and r²SCAN+rVV10, optB88-vdW and RPBE are single points on those structures. optB88-vdW is close kin to rev-vdW-DF2, so their agreement shows little, and RPBE has no dispersion, so it binds large fragments too weakly. A star marks what is adsorbed. Each fragment is alone in its cell on a clean face, where a film that grows is crowded and rough. Energies are electronic, with no zero-point energy unless they say so. The slab is Ru56, with its lowest 28 atoms held, in a cell of 0.93 nm² by 25 Å, with a dipole correction. Its k-mesh is 2×2 shifted for structures and 3×3 for energies, which are extrapolated from a Gaussian smearing of 0.2 eV. Each energy had a search for lower electronic states. rev-vdW-DF2's also tested for a magnet, and the other methods have spin only where it found one. Free molecules and solids were relaxed in rev-vdW-DF2 too, in cells and meshes of their own, and each method has one cutoff for them and the slab. Atoms count as bonded within 1.22 times the sum of their covalent radii plus 0.1 Å, and hollows of different stacking aren't told apart. Wavenumbers are with the slab held still, so by the reduced mass the stretch of a bond to one of its atoms is too low, by up to about half where that atom is much the lighter.", "search": "The learned potential PET-MAD relaxed 112 starts, which were made by docking it at random sites. It then tried 64 changes to the lowest. Another learned potential relaxed 144 more starts. DFT relaxed 5 of the proposed structures.", "known_errors": ["Against 9 binding energies of H, O and small molecules on Ru, Rh and Ir, derived from measurements, the mean absolute error was 0.33 eV (29% of the mean size) in rev-vdW-DF2, 0.49 (43%) in r²SCAN+rVV10, 0.33 (29%) in optB88-vdW and 0.29 (25%) in RPBE. In rev-vdW-DF2, all of them were too strong. RPBE's error is mostly that of NH₃ and two alkanes, which it binds too weakly or not at all. In rev-vdW-DF2, 7 differences between them of over 0.2 eV (0.61 on average) were 25% off, and 100% had the right sign. So rev-vdW-DF2 missed our pass mark (0.2 eV and 25%, with differences under 50% off and 85% right in sign). Trends between faces are barely tested. No measured case had a halogen, a precursor or a large ligand, or was on Mo or a compound.", "A random 75 early fragments were searched again, about three times as hard and from another seed. In rev-vdW-DF2 that found a state over 0.1 eV lower (3% of a mean formation energy) in 6 of them, by at most 0.8 eV. The larger ones among them had had about 50 to 65 starts on PET-MAD, where later ones have 112."], "formation_energy_eV": {"reaction": "3 CH4(g) → CH3CH2CH* + 3 H2(g)", "rev-vdW-DF2": 1.22, "r²SCAN+rVV10": 1.31, "optB88-vdW": 1.3, "RPBE": 2.25, "range": "1.03 eV, 68% of their mean size (0.09 eV without RPBE)", "signs": "agree"}, "in_rev-vdW-DF2": {"bonded": "C to 3 Ru; H to 1 Ru", "bonds_to_the_slab_Å": {"C1–Ru(s)": [2.06, 2.06, 2.19], "H2–Ru(s)": [1.76]}, "own_bonds_Å": {"C1–H2": 1.25, "C1–C3": 1.52, "C3–H4": 1.11, "C3–H5": 1.1, "C3–C6": 1.53, "C6–H7": 1.1, "C6–H8": 1.1, "C6–H9": 1.1}, "bader_charge_e": -0.36, "bader_charges_e": {"C1": -0.46, "H2": -0.03, "C3": 0.07, "H4": 0.01, "H5": 0.02, "C6": 0.03, "H7": -0.01, "H8": 0.0, "H9": -0.0}, "work_function_eV": {"clean": 5.2, "with_it": 4.68}, "d_band_centre_of_the_bonded_atoms_when_clean_eV": -1.38, "largest_move_of_a_slab_atom_Å": 0.06, "wavenumbers_cm-1": "29 61 120 221 241 306 372 496 583 765 901 1020 1029 1044 1227 1263 1356 1413 1432 1441 1451 1772 2906 2937 2957 3004 3013", "poses_and_their_eV_above_it_on_the_structures_mesh": [["C to 3 Ru; H to 1 Ru", 0.0], ["C to 3 Ru; H to 1 Ru", 0.02], ["C to 4 Ru; H to 2 Ru", 0.09]], "structure_Å": "C1 0.00 0.00 1.40; H2 -1.24 0.01 1.52; C3 0.35 -0.02 2.88; H4 -0.04 0.90 3.35; H5 1.45 0.03 2.97; C6 -0.19 -1.25 3.61; H7 -1.28 -1.31 3.51; H8 0.07 -1.21 4.68; H9 0.24 -2.17 3.18; Ru(s) -1.45 0.00 -0.24; Ru(s) 0.79 1.35 0.06; Ru(s) 0.79 -1.36 0.06"}, "doubts": ["Some of these results are doubtful; see the notes after them."], "notes_on_the_results": {"doubts": ["In DFT 2 of its 5 starts didn't stay whole, and the lowest of those became CH3CH2C* + H*, so this minimum may be a high and short-lived one, whose energy is no guide to how strongly the face binds it."]}, "run_times": ["a search for a fragment's poses with the learned potential PET-MAD (65 atoms): 308 s on 16 vCPUs (AMD EPYC).", "relaxations with a learned potential, and not DFT (65 atoms): 27 s on one shared H100.", "rev-vdW-DF2 relaxation of a slab, 6 runs (56 to 65 atoms): 27 to 419 s each on 16 vCPUs (AMD EPYC, Intel Xeon).", "rev-vdW-DF2 single point on a slab, with a search for lower electronic states, 3 runs (56 to 65 atoms): 19 to 811 s each on 16 vCPUs (AMD EPYC, Intel Xeon).", "r²SCAN+rVV10 single point on a slab, with a search for lower electronic states, 2 runs (56 to 65 atoms): 107 s each on 16 vCPUs (AMD EPYC).", "optB88-vdW single point on a slab, with a search for lower electronic states, 2 runs (56 to 65 atoms): 68 to 125 s each on 16 vCPUs (Intel Xeon).", "RPBE single point on a slab, with a search for lower electronic states, 2 runs (56 to 65 atoms): 29 to 35 s each on 16 vCPUs (AMD EPYC).", "rev-vdW-DF2 force constants of an adsorbate by finite differences in the DFT code, 2 runs (65 atoms): 395 to 964 s each on 16 vCPUs (Intel Xeon)."]}